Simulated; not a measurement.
{"formula": "VPd4Pt3", "space_group": "Immm", "property": "orbital make-up of the electronic states", "method": {"name": "r²SCAN, with Löwdin's projections of the states", "program": "our DFT code", "known_error": "In our tests on 61 crystals, our DFT code and VASP agreed within 0.05 eV on a centre and 1 point on a share nine times in ten, but another choice of orbitals often changes a share by 10 to 60% of itself, and typically moves a centre by 0.1 eV, or by 0.3 for an early metal's d and 0.7 for a metal's p."}, "notes": ["Our DFT code projects the states on free atoms' orbitals, made orthogonal by Löwdin's method, and our own script averages over energy, so counts and shares are approximate.", "A shell's centre is the mean energy of the middle 80% of its filled states, over all its element's atoms, and its marks are the means around their 10% and 90% points. Its count includes its share of the bonds, so a formally empty shell has one too.", "Energies are from the Fermi level, and states are counted down to −12 eV, or −17 for V 3d. A shell may have gaps between its marks, so its centre is a mean and needn't be a level. Weight in a distant band can pull a mark far out, and the centre too.", "Densities of states are of both spins, and are converged to about 5%, except beside narrow peaks and in dips. Those at the Fermi level are averaged over about 0.1 eV, so beside a steep edge they take in its tail.", "The rest of the states lies in shells that aren't named, such as most elements' outer s, or in no orbital, as between the atoms. Most metals' empty p shells aren't projected on, so their neighbours' counts and shares take in part of that weight.", "These states are calculated without spin–orbit coupling, which would split Pt 5d.", "The remaining notes are on the crystal's structure and ground state.", "r²SCAN can give a metal moments that are too large, or that the real one lacks, and can choose the wrong order."], "structure": {"cell": {"a": 3.88, "b": 3.917, "c": 15.596}, "sites": [["V", "2a", 0, 0, 0], ["Pd", "4i", 0, 0, 0.2522], ["Pd", "4j", 0.5, 0, 0.1217], ["Pt", "2c", 0.5, 0.5, 0], ["Pt", "4j", 0.5, 0, 0.3803]], "relaxed_in": "r²SCAN", "starting_structure": "a calculated one from the Alexandria database"}, "values": {"filled_shells": {"V 3d": {"electrons_per_atom": 3.7, "centre_eV": -2.36, "lower_mark_eV": -5.5, "upper_mark_eV": -0.2}, "Pd 4d": {"electrons_per_atom": 9.3, "centre_eV": -2.81, "lower_mark_eV": -5.2, "upper_mark_eV": -0.7}, "Pt 5d": {"electrons_per_atom": 8.9, "centre_eV": -3.57, "lower_mark_eV": -5.8, "upper_mark_eV": -0.9}}, "states_at_the_fermi_level_per_eV_per_atom": 1.0, "mean_states_per_eV_per_atom_in_ranges_from_the_fermi_level": {"−1.5 to 0 eV": 1.28, "−0.3 to 0 eV": 1.25, "0 to 0.3 eV": 0.95, "0 to 1.5 eV": 0.77}, "shares_at_the_fermi_level_percent": {"Pd 4d": 44, "Pt 5d": 31, "V 3d": 19, "the rest": 6}, "states_at_the_fermi_level_per_eV_per_atom_of_its_element": {"V 3d": 1.5, "Pd 4d": 0.87, "Pt 5d": 0.83}}, "ground_state": {"method": "r²SCAN", "program": "our DFT code", "energy_above_hull_meV_per_atom": 0, "magnetic_order": "antiferromagnetic"}, "notes_on_the_results": {"notes": ["Within 1.5 eV of the Fermi level the density of states, per eV and atom and averaged over about 0.1 eV, is highest (1.50) at the lower end of that range. Within 1.5 eV of the Fermi level it is lowest (0.51) at +0.70 eV."]}, "run_times": {"this_property": ["Our DFT code, r²SCAN single point with density of states (16 atoms, 7×7×7 k-mesh, 2,028-point k-mesh for the density of states, spin-polarised): 6.1 min on 16 vCPUs (AMD EPYC)."]}}